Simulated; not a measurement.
{"formula": "TlWF6", "space_group": "P-1", "property": "magnetic ground state among collinear orders", "method": {"name": "r²SCAN+U (U = 3 eV on W)", "program": "dft", "known_error": "On oxides and halides with a U in our tests, it told rightly whether a magnet has a net moment or is an antiferromagnet in 158 of 184, missed measured ordered moments by 0.3 μB on average, and gave an order to 10 of 11 that really have none. Its competing phases and elements may have used any of our builds. Put on one zero, their energies agreed within 0.13 meV per atom in nine of ten, but about one magnetic run in fifty ended in another state."}, "notes": ["The moments are spins alone, and a site's is that within a sphere whose radius is about 0.4 of its atom's shortest bond. That holds only a third to three quarters of a 4d or 5d ion's spin.", "The values with spin–orbit coupling rest on a further run, with no atom moved and the spins started along c. All the others leave it out.", "The gap in r²SCAN+U may be too narrow, but a U on Mo or W can also open a gap in a crystal that is really a metal.", "The magnetic orders were compared without spin–orbit coupling, which is strong on W, and can change which is lowest.", "A U can give moments to a compound with one d electron that really has none, as it does the metal SrVO₃, and VO₂, whose ions really pair.", "With a U, an order of the d orbitals can distort a crystal far more than it really does."], "caution": "Some of these results are doubtful; see the notes after them.", "structure": {"cell": {"a": 4.935, "b": 5.145, "c": 5.18, "alpha": 96.47, "beta": 96.01, "gamma": 96.83}, "sites": [["Tl", "1a", 0, 0, 0], ["W", "1h", 0.5, 0.5, 0.5], ["F", "2i", 0.185, 0.583, 0.2986], ["F", "2i", 0.3062, 0.1861, 0.5828], ["F", "2i", 0.4356, 0.7079, 0.8134]], "relaxed_in": "r²SCAN+U (U = 3 eV on W)", "starting_structure": "a calculated one, made by putting other elements into a structure from the Materials Project or the Crystallography Open Database and relaxing it with the learned potential PET-OMat"}, "values": {"magnetic_order": "ferromagnetic", "kind_of_order_is_decided_in_this_method": false, "net_moment_μB_per_formula_unit": 1.0, "magnetisation_T": 0.09, "site_moments_μB": {"W": 0.44}, "with_spin_orbit": {"sizes_of_spin_moments_μB": {"W": 0.43}, "net_spin_moment_μB_per_formula_unit": 0.96}, "without_it_on_the_same_k_points": {"sizes_of_spin_moments_μB": {"W": 0.44}, "net_spin_moment_μB_per_formula_unit": 1.0}, "list_of_orders": [{"order": "spins opposed in none of the W–W pairs at 4.94 Å, none at 5.15 Å and all at 5.18 Å", "energy_meV_per_magnetic_atom": -0.1}, {"order": "spins opposed in none of the W–W pairs at 4.94 Å, all at 5.15 Å and all at 5.18 Å", "energy_meV_per_magnetic_atom": -0.1}, {"order": "spins opposed in all of the W–W pairs at 4.94 Å, none at 5.15 Å and all at 5.18 Å", "energy_meV_per_magnetic_atom": -0.1}, {"order": "spins opposed in all of the W–W pairs at 4.94 Å, all at 5.15 Å and all at 5.18 Å", "energy_meV_per_magnetic_atom": 0.0}, {"order": "parallel spins", "energy_meV_per_magnetic_atom": 0}]}, "ground_state": {"method": "r²SCAN+U", "program": "dft", "energy_above_hull_meV_per_atom": 0}, "notes_on_the_results": {"notes": ["By their coarse meshes of k-points, the list's energies can be several meV off.", "The lowest orders that were compared lie within 1 meV per magnetic atom of each other, so in this method the crystal would order only below about 10 K, if at all, unless other pairs of spins couple more strongly.", "The crystal's relaxation began in space group R-3 with 8 atoms in the primitive cell, and didn't keep that symmetry.", "The magnetic order is undecided, since the lowest states are too close to rank with confidence. One of them has opposed spins and no net moment, and the values are for another.", "No state is clearly lower than this one, of those found from 13 collinear starts. The list's distances and energies, per W, are from rougher runs with fewer k-points, on the structure relaxed from parallel spins. With the full k-points, and relaxed only where that promised a gain, the best other state lies 0.1 meV per W lower. That is so slight that parallel spins are shown by convention. The gap depends on the order: in r²SCAN+U and on the same k-points, another state, with opposed spins and no net moment, has a gap that is 0.07 eV wider. The list leaves out further states, from 0.0 up.", "The electrons with a U may settle in several states, and this is the lowest that a search found in this cell. The orbitals with a U have less symmetry than the starting structure, and the atoms were free to follow. A run that starts from free atoms' orbitals, with high parallel spins, ends instead in another insulating state. That lies 8 meV per atom above the lowest state that a search of the orbitals finds, with both on a starting guess that a learned potential had relaxed and DFT hadn't."]}}